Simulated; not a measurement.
{"formula": "Y2HgOsO8", "space_group": "Cmmm", "property": "spin–orbit splittings at the band edges", "method": {"name": "r²SCAN with spin–orbit coupling", "program": "dft", "known_error": "In our tests on 11 semiconductors with no atom heavier than tellurium, r²SCAN's split-off energies were typically 5% under the measured ones (in Carrier and Wei, arXiv:cond-mat/0403409), while its gaps are usually too narrow, and its spin splittings have had only one test against measurement (Sakano et al., arXiv:1205.3005)."}, "notes": ["The bands, and so the gap, were made self-consistent with spin–orbit coupling, with no atom moved.", "The crystal has an inversion, which with time reversal keeps every level twofold, so no band's spins are split.", "Coordinates of k are in the reciprocal axes of the conventional cell.", "The remaining notes are on the crystal's structure and ground state.", "With spin–orbit coupling a gap in r²SCAN is usually too narrow, so it needn't be nearer the real one than the gap without."], "values": {"r²SCAN_gap_without_the_coupling_eV": 0.72, "r²SCAN_gap_with_the_coupling_eV": 0.61, "valence_top_at": "near k = (0.46, 0.04, 0.5)", "conduction_bottom_at": "zone-boundary point k = (0, 0, 0.5)", "valence_spin_splitting_meV": 0, "valence_spin_splitting_coefficient_α_eV_Å": 0, "conduction_spin_splitting_meV": 0, "conduction_spin_splitting_coefficient_α_eV_Å": 0}, "structure": {"cell": {"a": 6.63, "b": 6.986, "c": 7.228}, "sites": [["Y", "4k", 0, 0, 0.2457], ["Hg", "2b", 0.5, 0, 0], ["Os", "2c", 0.5, 0, 0.5], ["O", "4g", 0.1978, 0, 0], ["O", "4h", 0.2189, 0, 0.5], ["O", "8n", 0, 0.3156, 0.3184]], "relaxed_in": "r²SCAN", "starting_structure": "a calculated one from the Alexandria database"}, "ground_state": {"method": "r²SCAN", "program": "dft", "energy_above_hull_meV_per_atom": 44, "magnetic_order": "none"}, "notes_on_the_results": {"notes": ["Without the coupling, neither edge is a threefold level that lies clear of the other bands, so no split-off energy is given.", "The remaining notes are on the crystal's structure and ground state.", "At its size, the gap in r²SCAN is typically 20 to 40% too narrow, by our tests, and can be under half the real one."]}, "run_times": {"this_property": ["r²SCAN+SOC single point with band energies (12 atoms, 96 k-points, with a search for the band edges over many further k-points): 13 s on 16 vCPUs (Intel Xeon)."]}}